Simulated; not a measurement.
{"formula": "Ag3ZnF8", "space_group": "Cm", "property": "magnetic ground state among collinear orders", "method": {"name": "r²SCAN", "program": "dft", "known_error": "On insulators without a U in our tests, it told rightly whether a magnet has a net moment or is an antiferromagnet in 124 of 135, missed measured ordered moments by 0.4 μB on average, and gave an order to 9 of 22 that really have none. Its competing phases and elements may have used any of our builds. Put on one zero, their energies agreed within 0.13 meV per atom in nine of ten, but about one magnetic run in fifty ended in another state."}, "notes": ["The moments are spins alone, and a site's is that within a sphere whose radius is about 0.4 of its atom's shortest bond.", "A label such as Ag1 counts that element's sites, in the structure's order."], "caution": "Some of these results are doubtful; see the notes after them.", "structure": {"cell": {"a": 14.073, "b": 4.165, "c": 7.075, "beta": 108.55}, "sites": [["Ag", "2a", 0, 0, 0], ["Ag", "2a", 0.1055, 0, 0.6001], ["Ag", "2a", 0.3161, 0, 0.0484], ["Zn", "2a", 0.4061, 0, 0.6266], ["F", "2a", 0.0684, 0, 0.3017], ["F", "2a", 0.141, 0, 0.8987], ["F", "2a", 0.2915, 0, 0.7294], ["F", "2a", 0.3327, 0, 0.3495], ["F", "2a", 0.4874, 0, 0.9628], ["F", "2a", 0.5428, 0, 0.5944], ["F", "2a", 0.8284, 0, 0.0483], ["F", "2a", 0.9277, 0, 0.6814]], "relaxed_in": "r²SCAN", "starting_structure": "a calculated one from the Alexandria database"}, "values": {"magnetic_order": "antiferromagnetic", "kind_of_order_is_decided_in_this_method": true, "net_moment_μB_per_formula_unit": 0.0, "site_moments_μB": {"Ag1": [0.39, -0.39], "Ag2": [0.41, -0.41], "Ag3": [0.43, -0.43], "F2": [0.11, -0.11], "F3": [0.07, -0.07], "F4": [0.07, -0.07], "F8": [0.07, -0.07]}, "list_of_orders": [{"order": "the ground state's order (spins opposed in half of the Ag1–Ag3 pairs at 3.43 Å, none of the Ag1–Ag2 pairs at 3.55 Å, none of the Ag2–Ag3 pairs at 3.57 Å, all of the Ag1–Ag2 pairs at 4.02 Å, all of the Ag1–Ag1 pairs at 4.18 Å, all of the Ag2–Ag2 pairs at 4.18 Å and half of the Ag2–Ag3 pairs at 5.18 Å)", "energy_meV_per_magnetic_atom": -27}, {"order": "spins opposed in half of the Ag1–Ag3 pairs at 3.43 Å, none of the Ag1–Ag2 pairs at 3.55 Å, all of the Ag2–Ag3 pairs at 3.57 Å, all of the Ag1–Ag2 pairs at 4.02 Å, all of the Ag1–Ag1 pairs at 4.18 Å, all of the Ag2–Ag2 pairs at 4.18 Å and half of the Ag2–Ag3 pairs at 5.18 Å", "energy_meV_per_magnetic_atom": -26}, {"order": "spins opposed in half of the Ag1–Ag3 pairs at 3.43 Å, all of the Ag1–Ag2 pairs at 3.55 Å, none of the Ag2–Ag3 pairs at 3.57 Å, all of the Ag1–Ag2 pairs at 4.02 Å, all of the Ag1–Ag1 pairs at 4.18 Å, all of the Ag2–Ag2 pairs at 4.18 Å and half of the Ag2–Ag3 pairs at 5.18 Å", "energy_meV_per_magnetic_atom": -26}, {"order": "spins opposed in all of the Ag1–Ag2 pairs at 3.55 Å, all at 4.02 Å, none of the Ag1–Ag1 pairs at 4.18 Å and none of the Ag2–Ag2 pairs at 4.18 Å (0.4 μB on only 2/3 of the Ag)", "energy_meV_per_magnetic_atom": 0}]}, "ground_state": {"method": "r²SCAN", "program": "dft", "energy_above_hull_meV_per_atom": 94}, "notes_on_the_results": {"notes": ["By their coarse meshes of k-points, the list's energies can be several meV off.", "Spins are opposed in half of the Ag1–Ag3 pairs at 3.42 Å and in none of the Ag2–Ag3 pairs at 3.59 Å. The spins form (111) layers 1.0 to 1.2 Å apart, three up and three down. The pairs that F bridges at over 140° are Ag–F–Ag at 4.03 Å (168°) and 4.16 Å (165 to 171°), all opposed.", "This is the lowest state found from 23 collinear starts. The list's distances and energies, per Ag, are from rougher runs with fewer k-points, on the structure relaxed from parallel spins. With the two compared states relaxed and with the full k-points, this state lies 31 meV per Ag below the state that parallel spins led to. Some spins of a parallel start turned over by themselves, so there is no relaxed parallel state to compare with. The list leaves out further states, from −24 up. In the list, the state at 0 is a metal.", "Without a U, the gap in r²SCAN of a compound with moments on an open d shell can be several times too narrow."]}}